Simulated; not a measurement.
{"formula": "Cs", "space_group": "Fm-3m", "property": "the elastic constants, and the bulk, shear and Young's moduli, in HSE06+D3", "method": {"name": "small strains in HSE06, starting from the crystal as relaxed in HSE06+D3", "program": "dft", "run_in": "HSE06+D3", "as_run": ["The DFT code strained the relaxed crystal in HSE06+D3. Its stresses are corrected for a coarse k-mesh by runs of r²SCAN+rVV10. r²SCAN has next to no gap there, so that correction is rough."], "by_quantity": ["elastic constant C₁₁, elastic constant C₁₂, elastic constant C₁₃, elastic constant C₃₃, elastic constant C₄₄, elastic constant C₆₆: HSE06+D3; from a calculation that gave no moduli"], "in_general": "The crystal is relaxed in HSE06, with D3 dispersion if its ground state is in HSE06+D3 or has layers, chains or molecules, and strained slightly along each independent direction, in its magnetic order. Each cell's atoms are relaxed on a coarse k-mesh, and r²SCAN's change of stress on a fine one corrects for that, except in magnetic, correlated or nearly gapless insulators. The moduli are Hill's means at 0 K. The DFT code relaxes the crystal and each strained cell's atoms, and gives the stresses. Our own scripts combine them and fit the constants."}, "caution": "Some of these results are doubtful; see the notes after them.", "structure": {"cell": {"a": 7.588}, "sites": [["Cs", "4a", 0, 0, 0]], "relaxed_in": "HSE06+D3", "starting_structure": "a calculated one from the Materials Project"}, "values": {"bulk_modulus_in_HSE06+D3_in_GPa": null, "shear_modulus_in_HSE06+D3_in_GPa": null, "Young's_modulus_in_HSE06+D3_in_GPa": null}, "notes_on_the_results": {"notes": ["The DFT code strained the relaxed crystal in HSE06+D3. Its stresses are corrected for a coarse k-mesh by runs of r²SCAN+rVV10. r²SCAN has next to no gap there, so that correction is rough.", "Elastic constants in GPa (atoms relaxed under strains of about 2%): C₁₁ = 2.7, C₁₂ = 2.3, C₄₄ = 1.7.", "Hill's mean would give a bulk modulus of 2.4 GPa and a shear modulus of 0.7 GPa. Those may be far off, and don't count as results, since a strain in the proportions ε₁ = ε₂ = −0.5, ε₃ = 1 costs too little to tell whether the crystal is mechanically stable.", "With 729 k-points on the coarse mesh in place of 432, it isn't clearly stable either."], "on_the_method": {"caveats": ["With 729 k-points on the coarse mesh in place of 432, it isn't clearly stable either."]}}, "run_times": {"this_calculation": ["r²SCAN+rVV10 relaxation in a fixed cell for the elastic constants (1 atom, 15×15×15 k-mesh, 1 step): 8 s on 4 vCPUs (AMD EPYC).", "r²SCAN+rVV10 relaxation in a fixed cell for the elastic constants, 2 runs (1 atom, 15×15×15 k-mesh, 1 step): 5 to 8 s each on 16 vCPUs.", "HSE06+D3 relaxation in a fixed cell for the elastic constants, 2 runs (1 atom, 432 k-points, 1 step): 30 s each on 16 vCPUs (AMD EPYC).", "r²SCAN+rVV10 single point for the elastic constants, 6 runs (1 atom): from 7 s (432 k-points) to 16 s (15×15×15 k-mesh) on 4 vCPUs, summing to 60 s.", "HSE06+D3 single point for the elastic constants, 2 runs (1 atom, 9×9×9 k-mesh): 1.8 min each on 16 vCPUs (Intel Xeon).", "Together these used 81 vCPU-minutes."]}}